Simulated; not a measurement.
{"material": "amorphous In₁₈Te₇₀Se₁₂", "nominal_atomic_percent": {"In": 18.0, "Se": 12.0, "Te": 70.0}, "how_its_cells_were_made": "A learned potential (a NEP) cooled 6 melts of about 100 atoms (starting temperature 1200 K) at 0.7 K/ps, under 0.3 GPa, and another, PET-MAD, annealed them. VASP, in r²SCAN+rVV10 without spin, then relaxed each glass's atoms and volume at 0 K. The melts were cooled under a load, which was chosen to bring six trial glasses near their measured densities. So fast a quench leaves more disorder than a real glass has, and the composition may really crystallise or unmix.", "cell": "Number 5 of 6. One cell's values scatter about the glass's.", "atoms_in_the_cell": {"In": 18, "Se": 12, "Te": 70}, "structure": {"method": "A learned potential's quench, last relaxed in r²SCAN+rVV10 by our DFT code.", "cubic_cell_side_angstrom": 15.136, "positions_angstrom": {"In": [[1.36, 4.36, 0.01], [4.05, 5.9, 12.15], [10.64, 0.51, 7.37], [11.91, 5.44, 0.29], [0.12, 7.73, 13.46], [8.43, 4.92, 2.84], [8.56, 4.43, 14.18], [5.12, 6.27, 0.86], [12.97, 0.39, 3.73], [4.28, 10.34, 4.5], [8.9, 0.84, 3.8], [1.61, 10.4, 7.29], [5.6, 1.71, 1.26], [13.6, 12.93, 7.71], [15.1, 10.68, 10.95], [8.97, 14.56, 14.81], [14.77, 11.62, 4.07], [12.49, 9.51, 0.65]], "Se": [[0.75, 12.38, 9.09], [7.09, 2.65, 3.3], [1.03, 8.48, 9.28], [11.13, 1.77, 4.93], [1.32, 5.53, 12.77], [14.17, 10.49, 6.4], [10.0, 3.62, 1.12], [9.79, 14.25, 2.12], [2.66, 12.31, 5.31], [4.67, 7.74, 13.92], [5.96, 4.0, 14.97], [11.22, 13.24, 6.24]], "Te": [[14.68, 1.96, 7.31], [9.71, 1.98, 10.7], [6.67, 7.07, 2.96], [13.86, 3.14, 15.06], [4.42, 10.94, 8.42], [13.14, 7.83, 5.32], [2.45, 8.38, 5.28], [11.87, 11.34, 9.51], [14.86, 14.22, 5.33], [2.58, 13.91, 13.38], [5.0, 14.9, 10.04], [7.7, 14.55, 5.91], [1.96, 9.86, 12.97], [12.31, 7.46, 7.97], [8.43, 11.33, 4.25], [10.99, 5.53, 12.7], [0.57, 13.53, 1.36], [13.07, 0.45, 9.07], [2.09, 5.49, 7.7], [3.2, 8.5, 10.6], [11.0, 0.65, 13.42], [0.23, 14.8, 12.26], [7.03, 11.46, 12.74], [9.65, 11.93, 7.88], [9.4, 7.65, 8.09], [9.23, 3.01, 8.07], [9.02, 14.41, 9.59], [1.24, 9.64, 2.83], [9.08, 11.58, 14.6], [1.72, 2.52, 10.95], [6.43, 10.43, 6.29], [7.02, 12.28, 2.03], [6.74, 1.82, 6.89], [2.71, 1.89, 0.08], [10.26, 7.54, 1.48], [14.42, 2.76, 2.76], [13.25, 8.51, 11.59], [4.29, 3.94, 7.99], [12.94, 14.14, 1.29], [0.12, 10.82, 0.21], [10.73, 9.43, 4.54], [13.7, 12.56, 12.8], [2.63, 0.69, 8.98], [12.06, 11.31, 2.86], [3.94, 12.66, 11.32], [4.43, 14.93, 3.19], [6.56, 5.76, 10.54], [3.98, 2.95, 12.5], [14.17, 7.22, 0.86], [4.76, 10.72, 1.76], [3.41, 3.93, 3.87], [11.3, 13.6, 11.44], [6.22, 7.5, 8.34], [12.97, 3.57, 11.98], [1.1, 4.36, 5.3], [4.06, 13.44, 7.16], [12.23, 5.3, 4.34], [6.22, 14.76, 14.6], [6.81, 8.72, 11.84], [5.85, 5.57, 6.36], [4.03, 1.31, 5.48], [2.49, 6.04, 1.99], [9.01, 9.55, 10.16], [8.74, 7.33, 14.3], [9.67, 5.37, 5.34], [11.39, 9.96, 13.23], [14.41, 5.1, 10.15], [7.51, 2.69, 12.19], [13.29, 4.41, 7.71], [1.63, 0.97, 2.66]]}}, "density": {"method": "The volume that VASP's r²SCAN+rVV10 gave after the learned potential's quench.", "known_error": "It was about 4% under the measured density in 32 chalcogenide glasses and films.", "g_per_cm3": 5.72}, "thermal_conductivity": {"method": "Calculated by the harmonic theory of Allen and Feldman, in r²SCAN+rVV10 without spin, by our plane-wave PAW DFT code. That relaxed the cell's atoms again at its volume, to 0.003 eV/Å, and found its force constants by perturbation theory, at 300 eV and Γ. They were interpolated to 4×4×4 wavevectors. The long-ranged forces of the Born charges are left out in this cell, where the filled and empty levels at that k-point, which may be a defect's, lie within 0.5 eV, and the levels there are smeared by 0.05 eV. A mode's diffusivity sums its couplings to the others by the heat flux, and we gave that sum's delta function a Gaussian's standard deviation of 0.28 meV, which is four spacings of the lower half of the modes. The modes have Bose–Einstein statistics, and the structure is frozen at every temperature. Anharmonicity, the long free paths of sound waves, any electrons' heat and a film's interfaces are left out.", "known_error": "It usually reads low, and it failed its check on changes. For about 35 chalcogenide glasses and films at room temperature, it gave a median of about 0.75 of the measured value, and 0.6 to 1.15 for eight in ten. Most bulk selenides read about 0.7, as did Ge₂Sb₂Te₅, the best-measured film, while one laboratory's films and two Te-rich glasses mostly read high. It followed the changes among bulk Ge–Ga–Se glasses, but among like tellurides it did worse than assuming none. Other temperatures are unchecked, and many such glasses soften or crystallise below 600 K.", "at_300_k_w_per_m_k": 0.142, "along_x_y_and_z_at_300_k_w_per_m_k": [0.145, 0.134, 0.148], "by_temperature_w_per_m_k": {"100 K": 0.134, "150 K": 0.139, "200 K": 0.141, "250 K": 0.142, "300 K": 0.142, "400 K": 0.143, "500 K": 0.143, "600 K": 0.143}}, "run_times": ["r²SCAN+rVV10 relaxation, perturbation theory and Allen–Feldman sums in our DFT code (100 atoms): 3,359 s on 16 vCPUs (AMD EPYC)."]}